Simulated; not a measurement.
{"formula": "MgCdTe2", "space_group": "Pm", "property": "lattice thermal conductivity", "of": {"temperature_K": 600}, "method": {"name": "the phonons' Boltzmann equation with three-phonon, four-phonon and isotope scattering, and wave-like tunnelling between branches, on forces from r²SCAN+rVV10", "program": "The DFT code, phono3py 4.13 and FourPhonon 1.3, with our own scripts for the force constants", "known_error": "In our tests near 300 K, some in PBEsol, crystals that were too anharmonic for this method or had imaginary modes came out at 0.3 to 4 times the measured value."}, "notes": ["Mg and Cd are ordered here on sites with like surroundings, over which a real sample may mix them at random. The conductivity is the ordered model's. Scattering by disorder is left out, so the disordered alloy's may be several times lower, above all where it mixes unlike masses.", "An element's sites are numbered in the order in which the structure lists them.", "Wavevectors q are in the reciprocal axes of the conventional cell.", "The values leave out spin–orbit coupling.", "The remaining notes are on the crystal's structure and ground state.", "The gap in r²SCAN+rVV10 is typically 20 to 30% too narrow, by our tests.", "With spin–orbit coupling a gap in r²SCAN+rVV10 is usually too narrow, so it needn't be nearer the real one than the gap without."], "caution": "Some of these results are doubtful; see the notes after them.", "structure": {"cell": {"a": 7.862, "b": 4.66, "c": 7.87, "beta": 108.48}, "sites": [["Mg", "1a", 0, 0, 0], ["Mg", "1b", 0.2502, 0.5, 0.2663], ["Cd", "1a", 0.5095, 0, 0.5082], ["Cd", "1b", 0.5025, 0.5, 0.003], ["Te", "1a", 0.1188, 0, 0.3823], ["Te", "1a", 0.6288, 0, 0.8831], ["Te", "1b", 0.1217, 0.5, 0.8805], ["Te", "1b", 0.6395, 0.5, 0.3842]], "relaxed_in": "r²SCAN+rVV10", "starting_structure": "a calculated one from the Alexandria database"}, "values": {"conductivity_W_per_m_K": null}, "ground_state": {"method": "r²SCAN+rVV10", "program": "dft", "energy_above_hull_meV_per_atom": 71, "magnetic_order": "none"}, "notes_on_the_results": {"notes": ["The conductivity isn't settled, since in displacements as large as thermal motion's at 600 K the cubic forces are 32.9% of the harmonic ones, and we trust force constants of the lattice at rest only up to 30%. Its phonons' widths are on average 4.9% of their frequencies. The fitted force constants give no imaginary phonon.", "The solution itself came to 0.98 W/(m K), as a mean over directions. That and the figures below may be far off, and count as no values. In our tests, crystals that were too anharmonic mostly came out at 0.4 to 0.9 times their measured conductivities, but CuI at 4 times. The force constants were fitted to the forces in 178 randomly displaced supercells, with Born charges found by perturbation theory with r²SCAN.", "By direction, the solution came to 0.66 W/(m K) along a, 1.60 along b and 0.70 along c.", "The heat capacity is 1.20 MJ/(m³ K). In displacements as large as classical thermal motion's, the cubic forces are 33% of the harmonic ones. The strongest bonds set that figure, which says little of a loosely held atom. Over all the modes, most of which carry little heat, the phonons' widths are on average 4.9% of their frequencies, and would be 3.1% without four-phonon scattering. Four-phonon collisions make 33% of the scattering of those that carry the heat.", "Half of the heat is carried by phonons below 21 cm⁻¹, and nine tenths below 56, in a spectrum that reaches 294 and whose widest gap runs from 158 to 201. Half is carried by free paths of over 24 nm, in modes that hold 1.1% of the heat capacity. Half is carried by phonons that are faster than 1.3 km/s, and half by those that live longer than 18 ps. These medians follow whichever modes still carry the heat, so more scattering can raise them. Those figures are of the mean over directions. In the worst one, half of the heat is carried by modes that hold 0.35% of the heat capacity, and the carriers' velocities have a median component that way of 0.82 km/s, and their lifetimes a median of 24 ps. In the best, those are 1.0%, 1.1 km/s and 13 ps.", "By frequency, in steps of 10 cm⁻¹ from zero, the shares of the heat are 14, 33, 23, 12, 6, 4, 2, 1 and 2%, with 4% above 90. By branch, counted from the lowest at each wavevector, the first 6 carry 28, 30, 15, 8, 6 and 2%, and the other 18 together 10%.", "These are the 8 modes with the largest shares of the heat on this mesh of 1,377 wavevectors, each with its number of equivalent wavevectors, its frequency, speed and lifetime, and their joint share: branch 3 at q = (0, 1/17, 0), ×2, 14 cm⁻¹, 3.3 km/s, 58 ps, 2.5%; branch 1 at q = (0, 1/17, 0), ×2, 6 cm⁻¹, 1.4 km/s, 280 ps, 2.2%; branch 3 at q = (0, 0, 1/9), ×2, 14 cm⁻¹, 2.6 km/s, 50 ps, 1.7%; branch 2 at q = (0, 1/17, 1/9), ×4, 12 cm⁻¹, 1.7 km/s, 69 ps, 1.6%; branch 2 at q = (0, 1/17, 0), ×2, 7 cm⁻¹, 1.6 km/s, 160 ps, 1.6%; branch 2 at q = (1/9, 1/17, 0), ×4, 11 cm⁻¹, 1.6 km/s, 75 ps, 1.6%; branch 1 at q = (1/9, 1/17, 0), ×4, 8 cm⁻¹, 1.4 km/s, 96 ps, 1.5%; branch 1 at q = (0, 1/17, 1/9), ×4, 8 cm⁻¹, 1.4 km/s, 95 ps, 1.4%. The modes nearest Γ also stand for the longer waves that the mesh misses, so their shares, and those of the lowest frequencies, depend on the mesh. The four-phonon rates are sampled at random, so the lifetime and share of a mode that is scattered mostly that way can be far off.", "It would be 54% higher without four-phonon scattering, the same with one isotope of each element, and 2% lower by relaxation times, which treat every collision as resisting the flow. Tunnelling between modes gives 8% of it, or 0.08 W/(m K), which is left out of the shares of the heat above. Our own correction for the longest sound waves, which phono3py's mesh samples poorly, gives 10% of the conductivity. In grains of 100 nm, whose walls scatter every phonon, it is 0.72 W/(m K), or 73% as much. Of the heat in those grains, tunnelling aside, half is carried below 26 cm⁻¹ and nine tenths below 67, and the lowest three branches carry 65%. With the bulk crystal's tunnelling, the conductivity within such a grain is 0.47 W/(m K) along a, 1.22 along b and 0.49 along c. Tunnelling isn't calculated again for the mean values without four-phonon scattering, with one isotope of each element and in grains, but is held at 0.08 W/(m K).", "By the fitted force constants, the lowest optical mode at Γ is 22 cm⁻¹, with 58% of its kinetic energy on Te (22% on Te3 and 19% on Te1) and 36% on Cd (19% on Cd1 and 17% on Cd2); and the lowest mode of the waves that double the cell, at q = (0, 0, 1/2), is 13 cm⁻¹, moving the atoms mostly along a, with 66% of its kinetic energy on Te (30% on Te3 and 17% on Te2) and 26% on Cd (23% on Cd2). Under 40 cm⁻¹ the fit can be off by tens of cm⁻¹, and can hide a weak instability.", "At 600 K its phonons are strongly damped. Heat then also shifts their frequencies, which is left out, and can change the value by a third or more.", "A separate calculation of its harmonic spectrum, by frozen waves, found no imaginary mode at its own wavevectors.", "The remaining notes are on the crystal's structure and ground state.", "Another structure of this formula, one from the Materials Project in space group R3m, lies 68 meV per atom below the crystal."]}, "run_times": {"this_property": ["Drawing of randomly displaced supercells: 1 s on 4 vCPUs (AMD EPYC).", "r²SCAN+rVV10 single point, 142 runs: from 9 s (24 atoms, 12 k-points) to 58 s (40 atoms, 12 k-points) on 16 vCPUs (AMD EPYC), summing to 42 min.", "r²SCAN+rVV10 single point, 40 runs: from 21 s to 36 s (both of those: 32 atoms, 4 k-points) on 4 vCPUs (AMD EPYC), summing to 18 min.", "r²SCAN DFPT permittivity and Born charges with their ground state (8 atoms, 54 k-points, 128-point k-mesh for the density and further k-points of its own for the field's response): 2.1 min on 16 vCPUs (AMD EPYC).", "phono3py and FourPhonon, phonon Boltzmann transport with three-phonon scattering and randomly sampled four-phonon processes, after a fit of force constants to given forces (8 atoms, 1,377 three-phonon q-points): 5.0 min on 16 vCPUs (AMD EPYC).", "Together these used 14 vCPU-hours."]}}